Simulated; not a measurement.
{"formula": "SrPdAu2", "space_group": "R-3m", "property": "Mössbauer parameters", "of": {"nucleus": "197Au"}, "method": {"name": "r²SCAN", "program": "dft", "known_error": "Those of linear gold(I) were 11 to 38% too small, and those of square-planar gold(III) up to 1.9 mm/s off, most of all where the measured one is near zero."}, "notes": ["Spin–orbit coupling is left out, which can move the gradients at and beside Au. In our tests it moved some heavy elements' by next to nothing, and Bi's in Bi₂Se₃ by over half.", "The line was fitted to shifts from −1.47 to +2.45 mm/s, so one outside that range may be further off."], "structure": {"cell": {"a": 5.636, "c": 27.504}, "sites": [["Sr", "3a", 0, 0, 0], ["Sr", "6c", 0, 0, 0.1412], ["Pd", "3b", 0, 0, 0.5], ["Pd", "6c", 0, 0, 0.3327], ["Au", "18h", 0.1659, 0.8341, 0.2506]], "relaxed_in": "r²SCAN", "starting_structure": "a calculated one from the Alexandria database"}, "values": {"sites": {"Au": {"isomer_shift_mm_per_s": null, "quadrupole_splitting_mm_per_s": -2.76, "Vzz_1e21_V_per_m2": -23.9, "asymmetry": 0.74, "Vzz_axis": "at 41° to its shortest bond (to Pd)"}}}, "ground_state": {"method": "r²SCAN", "program": "dft", "energy_above_hull_meV_per_atom": 33, "magnetic_order": "none"}, "notes_on_the_results": {"notes": ["The parameters are for atoms at rest. Velocities are for the γ ray of 77.3 keV. The splitting has the sign of eQVzz, for the ground level's tabulated quadrupole moment Q of +547 mb (Stone, IAEA, INDC(NDS)-0833, 2021).", "At Au the isomer shift comes out as +2.71 mm/s.", "By Löwdin's projections in the DFT code, Au's d orbitals hold 9.68 electrons, and dxy + dx²−y² − (dxz + dyz)/2 − dz² is +0.03, with z along the axis of Vzz. These counts move charge from anions to cations, so they compare only between sites with like neighbours, and to about 0.03 electron. A positive imbalance makes Vzz more positive, but uneven p orbitals, which aren't counted, often outweigh it.", "The isomer shift is against a source in Pt, from the density at the nucleus by a straight line that is fitted to the measured shifts of 12 sites. It misses those by nearly a fifth of their range, so the shift isn't given as a value."]}, "run_times": {"this_property": ["r²SCAN single point with electric field gradients (12 atoms, 864 k-points): 46 s on 4 vCPUs (Intel Xeon).", "r²SCAN single point with electric field gradients on a coarser k-mesh as a check (12 atoms, 392 k-points): 22 s on 4 vCPUs (Intel Xeon).", "r²SCAN single point (12 atoms, 392 k-points): 37 s on 4 vCPUs (AMD EPYC).", "Together these used 7.0 vCPU-minutes."]}}